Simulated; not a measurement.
{"material": "La(111) on CoSi₂(111) (fluorite structure)", "family": "metal films on ceramics with which they would react", "design": {"metal": "La(111)", "substrate": "CoSi2(111)"}, "interface": "La(111) on CoSi₂(111) (fluorite structure)", "metal_structure": "fcc", "model": "A clean film on a clean face, at 0 K. It is strained to a common cell with at least six of its atoms to a layer, and never to a smaller one or a multiple of that, even where the two lattices match, so it usually meets the face at many different sites. The work of adhesion is the work to part them, or twice the metal's surface energy if that is less. The contact angle follows from it by the Young–Dupré equation.", "method": "r²SCAN+rVV10 with PAW at 450 eV, in the DFT code. The learned potential PET-MAD searched for the face's reconstruction and the film's placing, and DFT relaxed the lowest that it found, with the ceramic's lower half held and the film's outer layers rigid. There is no dipole correction. Each material's crystal and surface energy, and an insulator's band edges, were calculated once beforehand, and aren't among this design's timed runs.", "check_against_measurements": {"summary": "This method failed its check. On 45 pairs that would react, changes in the work of adhesion were 1.3 J/m² from those of liquid drops, mostly read at second hand, where 0.45 was allowed and predicting none gives 0.94. Under half of the large changes had the right sign. The drops' works were divided by 0.78, for temperature. A real drop lies on the products of its reaction, while this film lies on the unreacted crystal. The angle was not scored, and the height and any barrier are unchecked.", "properties": {}}, "caution": "Some of these results are doubtful; see the notes after them.", "work_of_adhesion_J_per_m2": 1.7, "work_to_part_J_per_m2": 3.78, "work_to_part_before_sides_relax_J_per_m2": 4.26, "work_to_part_by_PET_MAD_J_per_m2": 3.09, "given_back_as_sides_relax_J_per_m2": {"film": 0.44, "ceramic": 0.03}, "contact_angle_degrees": 0, "metal_surface_energy_J_per_m2": 0.85, "ceramic_surface_energy_mean_of_both_faces_J_per_m2": 1.98, "first_layer_above_highest_ceramic_atom_angstrom": 1.99, "first_layer_to_nearest_ceramic_atom": {"La–Si": {"least_angstrom": 2.92, "mean_angstrom": 2.94, "film_atoms": 7, "film_atoms_near_the_least": 7, "near_means_within_angstrom": 0.35}, "La–Co": {"least_angstrom": 3.34, "mean_angstrom": 3.35, "film_atoms": 7, "film_atoms_near_the_least": 7, "near_means_within_angstrom": 0.35}}, "in_the_top_angstrom_of_a_cell_of_the_bare_face": "1 Si and 1 Co", "area_angstrom2": 85.4, "film_principal_strains": [0.0148, 0.0148], "angle_as_laid_between_film_shortest_in_plane_bond_and_face_shortest_repeat_degrees": 21.8, "k_mesh": [3, 3, 1], "crystals": ["CoSi₂ is indexed in Fm-3m, with a = 5.308 Å, as DFT relaxed it. It started from the Crystallography Open Database's entry 1008148, which PET-MAD relaxed first."], "structure_relaxed_by_PET_MAD": {"cell_angstrom": [[-1.877, 9.751, 0.0], [-7.506, -6.501, 0.0], [0.0, 0.0, 29.561]], "elements": ["Si", "Si", "Si", "Si", "Si", "Si", "Si", "Co", "Co", "Co", "Co", "Co", "Co", "Co", "Si", "Si", "Si", "Si", "Si", "Si", "Si", "Si", "Si", "Si", "Si", "Si", "Si", "Si", "Co", "Co", "Co", "Co", "Co", "Co", "Co", "Si", "Si", "Si", "Si", "Si", "Si", "Si", "Si", "Si", "Si", "Si", "Si", "Si", "Si", "Co", "Co", "Co", "Co", "Co", "Co", "Co", "Si", "Si", "Si", "Si", "Si", "Si", "Si", "La", "La", "La", "La", "La", "La", "La", "La", "La", "La", "La", "La", "La", "La", "La", "La", "La", "La", "La", "La", "La", "La", "La", "La", "La", "La", "La", "La"], "positions_angstrom": [[-3.748, 2.173, 5.5], [-1.872, 5.423, 5.5], [-7.501, 2.173, 5.5], [-1.872, -1.078, 5.5], [-7.501, -4.328, 5.5], [-5.625, -1.078, 5.5], [-5.625, 5.423, 5.5], [-5.623, 1.09, 6.154], [-3.746, 4.341, 6.154], [-1.869, 7.591, 6.154], [-3.746, -2.16, 6.154], [-1.869, 1.09, 6.154], [-7.499, -2.16, 6.154], [-7.499, 4.341, 6.154], [-7.498, 0.007, 6.939], [-5.622, 3.257, 6.939], [-3.745, 6.508, 6.939], [-5.622, -3.243, 6.939], [-3.745, 0.007, 6.939], [-1.869, 3.257, 6.939], [-7.498, -6.494, 6.939], [-5.63, 1.084, 8.44], [-3.753, 4.334, 8.44], [-1.876, 7.584, 8.44], [-3.753, -2.167, 8.44], [-1.876, 1.084, 8.44], [-7.506, -2.167, 8.44], [-7.506, 4.334, 8.44], [-7.506, 0.0, 9.237], [-5.63, 3.25, 9.237], [-3.753, 6.501, 9.237], [-5.63, -3.25, 9.237], [-3.753, 0.0, 9.237], [-1.877, 3.25, 9.237], [0.0, 0.0, 9.237], [-3.754, 2.167, 10.009], [-1.876, 5.418, 10.008], [-7.504, 2.169, 10.011], [-1.875, -1.084, 10.007], [-7.506, -4.332, 10.008], [-5.628, -1.084, 10.015], [-5.629, 5.417, 10.014], [-7.5, -0.002, 11.506], [-5.63, 3.249, 11.504], [-3.756, 6.49, 11.502], [-5.627, -3.252, 11.507], [-3.755, -0.011, 11.502], [-1.879, 3.249, 11.499], [-1.87, 9.748, 11.5], [-3.754, 2.162, 12.338], [-1.883, 5.411, 12.341], [-7.503, 2.172, 12.348], [-1.874, -1.099, 12.335], [-7.511, -4.336, 12.338], [-5.624, -1.088, 12.361], [-5.633, 5.408, 12.35], [-5.628, 1.09, 12.911], [-3.757, 4.318, 12.911], [-1.867, 7.576, 12.889], [-3.739, -2.182, 12.921], [-1.88, 1.065, 12.871], [-7.515, -2.168, 12.899], [-7.518, 4.343, 12.922], [-13.142, 3.251, 14.947], [-13.066, 9.714, 14.961], [-11.299, 12.975, 14.954], [-11.252, 6.419, 14.939], [-16.867, 3.247, 14.971], [-15.049, 6.53, 14.98], [-15.028, 0.067, 14.972], [-14.968, 2.504, 18.366], [-14.326, 6.221, 18.157], [-14.01, 9.91, 18.077], [-11.348, 3.785, 18.285], [-11.034, 7.594, 18.006], [-17.873, 4.78, 18.291], [-15.706, -1.324, 18.161], [-14.33, 0.504, 21.042], [-13.794, 4.219, 21.042], [-13.258, 7.934, 21.042], [-10.845, 1.897, 21.042], [-10.309, 5.612, 21.042], [-9.772, 9.327, 21.042], [-7.36, 3.29, 21.042], [-11.649, 3.91, 24.061], [-11.113, 7.624, 24.061], [-10.577, 11.339, 24.061], [-8.164, 5.302, 24.061], [-15.134, 2.516, 24.061], [-14.598, 6.231, 24.061], [-12.185, 0.195, 24.061]]}, "structure_relaxed_by_DFT": {"cell_angstrom": [[-1.877, 9.751, 0.0], [-7.506, -6.501, 0.0], [0.0, 0.0, 29.561]], "elements": ["Si", "Si", "Si", "Si", "Si", "Si", "Si", "Co", "Co", "Co", "Co", "Co", "Co", "Co", "Si", "Si", "Si", "Si", "Si", "Si", "Si", "Si", "Si", "Si", "Si", "Si", "Si", "Si", "Co", "Co", "Co", "Co", "Co", "Co", "Co", "Si", "Si", "Si", "Si", "Si", "Si", "Si", "Si", "Si", "Si", "Si", "Si", "Si", "Si", "Co", "Co", "Co", "Co", "Co", "Co", "Co", "Si", "Si", "Si", "Si", "Si", "Si", "Si", "La", "La", "La", "La", "La", "La", "La", "La", "La", "La", "La", "La", "La", "La", "La", "La", "La", "La", "La", "La", "La", "La", "La", "La", "La", "La", "La", "La"], "positions_angstrom": [[-3.748, 2.173, 5.5], [-1.872, 5.423, 5.5], [-7.501, 2.173, 5.5], [-1.872, -1.078, 5.5], [-7.501, -4.328, 5.5], [-5.625, -1.078, 5.5], [-5.625, 5.423, 5.5], [-5.623, 1.09, 6.154], [-3.746, 4.341, 6.154], [-1.869, 7.591, 6.154], [-3.746, -2.16, 6.154], [-1.869, 1.09, 6.154], [-7.499, -2.16, 6.154], [-7.499, 4.341, 6.154], [-7.498, 0.007, 6.939], [-5.622, 3.257, 6.939], [-3.745, 6.508, 6.939], [-5.622, -3.243, 6.939], [-3.745, 0.007, 6.939], [-1.869, 3.257, 6.939], [-7.498, -6.494, 6.939], [-5.63, 1.084, 8.44], [-3.753, 4.334, 8.44], [-1.876, 7.584, 8.44], [-3.753, -2.167, 8.44], [-1.876, 1.084, 8.44], [-7.506, -2.167, 8.44], [-7.506, 4.334, 8.44], [-7.506, 0.0, 9.237], [-5.63, 3.25, 9.237], [-3.753, 6.501, 9.237], [-5.63, -3.25, 9.237], [-3.753, 0.0, 9.237], [-1.877, 3.25, 9.237], [0.0, 0.0, 9.237], [-3.754, 2.166, 10.012], [-1.876, 5.418, 10.011], [-7.507, 2.168, 10.013], [-1.876, -1.083, 10.013], [-7.507, -4.333, 10.012], [-5.63, -1.083, 10.015], [-5.63, 5.418, 10.009], [-7.505, 0.003, 11.508], [-5.631, 3.25, 11.505], [-3.755, 6.501, 11.504], [-5.634, -3.249, 11.507], [-3.757, -0.003, 11.506], [-1.882, 3.252, 11.505], [-1.878, 9.752, 11.504], [-3.756, 2.164, 12.321], [-1.88, 5.421, 12.322], [-7.507, 2.175, 12.326], [-1.876, -1.085, 12.323], [-7.517, -4.333, 12.324], [-5.631, -1.086, 12.334], [-5.632, 5.418, 12.316], [-5.633, 1.084, 12.913], [-3.757, 4.332, 12.899], [-1.871, 7.589, 12.904], [-3.748, -2.174, 12.908], [-1.888, 1.075, 12.903], [-7.514, -2.166, 12.906], [-7.513, 4.351, 12.905], [-13.155, 3.226, 14.92], [-13.103, 9.739, 14.898], [-11.259, 13.02, 14.91], [-11.278, 6.487, 14.895], [-16.89, 3.243, 14.921], [-15.034, 6.52, 14.883], [-15.02, 0.042, 14.924], [-15.077, 2.499, 18.468], [-14.47, 6.174, 18.509], [-14.067, 10.095, 18.497], [-11.465, 3.913, 18.401], [-11.051, 7.655, 18.47], [-18.118, 4.897, 18.423], [-15.637, -1.298, 18.372], [-14.292, 0.495, 21.464], [-13.756, 4.21, 21.464], [-13.22, 7.925, 21.464], [-10.807, 1.888, 21.464], [-10.271, 5.603, 21.464], [-9.735, 9.318, 21.464], [-7.322, 3.281, 21.464], [-11.612, 3.9, 24.483], [-11.076, 7.615, 24.483], [-10.539, 11.33, 24.483], [-8.127, 5.293, 24.483], [-15.097, 2.508, 24.483], [-14.56, 6.222, 24.483], [-12.148, 0.186, 24.483]]}, "work_of_adhesion_is_capped": "The calculated work to part is larger than the metal's own work of cohesion, so the work of adhesion is the latter. The work to part is the interface's, and a margin of under about 0.1 J/m² doesn't settle which would break first.", "notes_on_the_results": {"warnings": ["The first layer's atoms have moved sideways against one another by 1.3 Å in rms, so that layer has turned or rearranged under the rest of the film, and the results are for that structure. In PET-MAD this placing takes 3.09 J/m² to part, against a median of 3.05 for all 16.", "Relaxed from where they part, the two sides would give 3.95 J/m². The work to part is less, since a side lies lower when it's relaxed as it was first made.", "By PET-MAD's energies of known phases, these two would react, by 0.48 eV an atom. This is their contact before any new phase has grown."]}, "run_times": ["search of a film's placings with PET-MAD (91 atoms): 104 s on 16 vCPUs (AMD EPYC).", "r²SCAN+rVV10 relaxation of a slab, 5 runs (28 to 91 atoms): 42 to 392 s each on 16 vCPUs (AMD EPYC, Intel Xeon)."]}